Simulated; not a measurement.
{"formula": "KMgAlSb2", "space_group": "C2/m", "property": "effective masses", "method": {"name": "r²SCAN+rVV10 without spin–orbit coupling or phonons, as the bare bands' conductivity masses, averaged over each edge's carriers at 300 K", "program": "The DFT code and BoltzTraP2 26.3.1", "known_error": "In our tests against HSE06 with spin–orbit coupling, r²SCAN's mean masses were 8% off for the electrons of 12 semiconductors and 13% off for the holes of nine, which were mostly too light."}, "notes": ["A carrier's mass is the harmonic mean over directions.", "The distance to the next band is the least at one k-point, among the states within 0.1 eV of the edge.", "Spin–orbit coupling on its heavy atoms can change the masses markedly.", "Coordinates of k are in the reciprocal axes of the conventional cell.", "The remaining notes are on the crystal's structure and ground state.", "Without spin–orbit coupling, a narrow gap in r²SCAN+rVV10 of a compound of Sb, Te, Hg or Tl can be too wide as well as too narrow.", "With spin–orbit coupling a gap in r²SCAN+rVV10 is usually too narrow, so it needn't be nearer the real one than the gap without."], "caution": "Some of these results are doubtful; see the notes after them.", "structure": {"cell": {"a": 14.619, "b": 4.457, "c": 11.337, "beta": 122.9}, "sites": [["K", "4i", 0.177, 0, 0.1344], ["Mg", "4i", 0.3553, 0, 0.5819], ["Al", "4i", 0.0374, 0, 0.6894], ["Sb", "4i", 0.1582, 0, 0.576], ["Sb", "4i", 0.4439, 0, 0.1606]], "relaxed_in": "r²SCAN+rVV10", "starting_structure": "a calculated one from the Alexandria database"}, "values": {"electron_mass_mₑ": 0.3, "electron_masses_by_direction_mₑ": {"along b": 0.11, "at 14° from a": 1.4, "at 14° from the normal to the ab plane": 3.8}, "electron_density_of_states_mass_mₑ": 0.87, "effective_density_of_conduction_states_at_300_K_per_cm3": 2e+19, "conduction_bottom_at": "zone-boundary point k = (1, 0, 0)", "distance_to_the_next_conduction_band_eV": 0.08, "hole_mass_mₑ": 0.64, "hole_masses_by_direction_mₑ": {"along b": 0.23, "at 4° from a": 5.8, "at 4° from the normal to the ab plane": 6.5}, "hole_density_of_states_mass_mₑ": 2.8, "effective_density_of_valence_states_at_300_K_per_cm3": 1.2e+20, "valence_top_at": "near k = (0.56, 0, −0.22)", "distance_to_the_next_valence_band_eV": 0.0}, "ground_state": {"method": "r²SCAN+rVV10", "program": "dft", "energy_above_hull_meV_per_atom": 54, "magnetic_order": "none"}, "notes_on_the_results": {"notes": ["With spin–orbit coupling the valence top is at Γ, so the holes' masses may differ from these."]}, "run_times": {"this_property": ["r²SCAN+rVV10 single point with band energies, 6 runs (10 atoms, 30 k-points): from 6 s (bands at 252 k-points) to 16 s (bands at 320 k-points) on 16 vCPUs, summing to 62 s.", "r²SCAN+rVV10 single point with band energies (10 atoms, 30 k-points, bands at 1 k-point): 9 s on 4 vCPUs (Intel Xeon).", "BoltzTraP2, band interpolation and Boltzmann transport (10 atoms, 5 bands, 708 irreducible k-points): 28 s on 4 vCPUs (AMD EPYC).", "Together these used 19 vCPU-minutes."]}}